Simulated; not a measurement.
{"formula": "La3B2N5", "space_group": "P2_1/c", "property": "electric field gradients and quadrupole couplings", "method": {"name": "r²SCAN", "program": "dft", "known_error": "In our tests on 74 crystals, 83 quadrupole couplings of various elements lay typically 10% from the measured ones, and within 25% four times in five, though small ones can be far off."}, "notes": ["The gradients are for atoms at rest. Vzz is the tensor's principal value of largest size. A coupling is the size of eQVzz/h, for the isotope's tabulated quadrupole moment Q (Stone, IAEA, INDC(NDS)-0833, 2021). A site's number counts its element's sites in the structure's order.", "The remaining notes are on the crystal's structure and ground state.", "The gap in r²SCAN is typically 20 to 30% too narrow, by our tests."], "caution": "Some of these results are doubtful; see the notes after them.", "values": {"sites": {"La1": {"Vzz_1e21_V_per_m2": -11.0, "asymmetry": 0.54, "isotope": "139La", "quadrupole_coupling_size_MHz": 55.0, "highest_NQR_line_MHz": 11.4}, "La2": {"Vzz_1e21_V_per_m2": -9.76, "asymmetry": 0.17, "isotope": "139La", "quadrupole_coupling_size_MHz": 48.6, "highest_NQR_line_MHz": 10.4}, "La3": {"Vzz_1e21_V_per_m2": -6.26, "asymmetry": 0.27, "isotope": "139La", "quadrupole_coupling_size_MHz": 31.2, "highest_NQR_line_MHz": 6.63}, "La4": {"Vzz_1e21_V_per_m2": 11.5, "asymmetry": 0.9, "isotope": "139La", "quadrupole_coupling_size_MHz": 57.2, "highest_NQR_line_MHz": 11.2}, "La5": {"Vzz_1e21_V_per_m2": -12.0, "asymmetry": 0.71, "isotope": "139La", "quadrupole_coupling_size_MHz": 59.8, "highest_NQR_line_MHz": 12.1}, "La6": {"Vzz_1e21_V_per_m2": 10.5, "asymmetry": 0.99, "isotope": "139La", "quadrupole_coupling_size_MHz": 52.2, "highest_NQR_line_MHz": 10.0}, "B1": {"Vzz_1e21_V_per_m2": 2.35, "asymmetry": 0.12, "Vzz_axis": "along c", "isotope": "11B", "quadrupole_coupling_size_MHz": 2.31, "highest_NQR_line_MHz": 1.16}, "B2": {"Vzz_1e21_V_per_m2": 2.61, "asymmetry": 0.31, "Vzz_axis": "at 88° to its shortest bond (to N)", "isotope": "11B", "quadrupole_coupling_size_MHz": 2.56, "highest_NQR_line_MHz": 1.3}, "B3": {"Vzz_1e21_V_per_m2": 2.51, "asymmetry": 0.46, "Vzz_axis": "at 90° to its shortest bond (to N)", "isotope": "11B", "quadrupole_coupling_size_MHz": 2.47, "highest_NQR_line_MHz": 1.28}, "B4": {"Vzz_1e21_V_per_m2": 2.51, "asymmetry": 0.43, "Vzz_axis": "at 90° to its shortest bond (to N)", "isotope": "11B", "quadrupole_coupling_size_MHz": 2.46, "highest_NQR_line_MHz": 1.27}, "N1": {"Vzz_1e21_V_per_m2": 3.36, "asymmetry": 0.42, "isotope": "14N", "quadrupole_coupling_size_MHz": 1.66, "highest_NQR_line_MHz": 1.42}, "N2": {"Vzz_1e21_V_per_m2": 2.62, "asymmetry": 0.46, "isotope": "14N", "quadrupole_coupling_size_MHz": 1.29, "highest_NQR_line_MHz": 1.12}, "N3": {"Vzz_1e21_V_per_m2": 0.71, "asymmetry": 0.89, "isotope": "14N", "quadrupole_coupling_size_MHz": 0.352, "highest_NQR_line_MHz": 0.342}, "N4": {"Vzz_1e21_V_per_m2": 3.01, "asymmetry": 0.47, "isotope": "14N", "quadrupole_coupling_size_MHz": 1.49, "highest_NQR_line_MHz": 1.29}, "N5": {"Vzz_1e21_V_per_m2": 2.72, "asymmetry": 0.18, "isotope": "14N", "quadrupole_coupling_size_MHz": 1.34, "highest_NQR_line_MHz": 1.07}, "N6": {"Vzz_1e21_V_per_m2": -2.95, "asymmetry": 0.2, "isotope": "14N", "quadrupole_coupling_size_MHz": 1.46, "highest_NQR_line_MHz": 1.17}, "N7": {"Vzz_1e21_V_per_m2": -2.87, "asymmetry": 0.16, "isotope": "14N", "quadrupole_coupling_size_MHz": 1.42, "highest_NQR_line_MHz": 1.12}, "N8": {"Vzz_1e21_V_per_m2": 3.69, "asymmetry": 0.34, "isotope": "14N", "quadrupole_coupling_size_MHz": 1.82, "highest_NQR_line_MHz": 1.53}, "N9": {"Vzz_1e21_V_per_m2": 3.24, "asymmetry": 0.35, "isotope": "14N", "quadrupole_coupling_size_MHz": 1.6, "highest_NQR_line_MHz": 1.34}, "N10": {"Vzz_1e21_V_per_m2": -3.03, "asymmetry": 0.08, "isotope": "14N", "quadrupole_coupling_size_MHz": 1.5, "highest_NQR_line_MHz": 1.15}}}, "structure": {"cell": {"a": 9.688, "b": 14.803, "c": 7.646, "beta": 89.97}, "sites": [["La", "4e", 0.005, 0.1101, 0.1235], ["La", "4e", 0.0112, 0.1121, 0.6296], ["La", "4e", 0.2991, 0.1931, 0.8783], ["La", "4e", 0.3177, 0.5341, 0.138], ["La", "4e", 0.3257, 0.5304, 0.6171], ["La", "4e", 0.3269, 0.7469, 0.8764], ["B", "4e", 0.0944, 0.748, 0.624], ["B", "4e", 0.2305, 0.1055, 0.3761], ["B", "4e", 0.4395, 0.1421, 0.5341], ["B", "4e", 0.4403, 0.1459, 0.2215], ["N", "4e", 0.0549, 0.236, 0.8777], ["N", "4e", 0.1384, 0.0292, 0.3758], ["N", "4e", 0.1572, 0.0208, 0.8686], ["N", "4e", 0.1615, 0.6624, 0.1214], ["N", "4e", 0.1845, 0.6674, 0.6278], ["N", "4e", 0.2869, 0.1385, 0.5454], ["N", "4e", 0.2878, 0.1407, 0.2092], ["N", "4e", 0.4757, 0.6015, 0.837], ["N", "4e", 0.4737, 0.6092, 0.4105], ["N", "4e", 0.4942, 0.6857, 0.1207]], "relaxed_in": "r²SCAN", "starting_structure": "a measured one from the Crystallography Open Database"}, "ground_state": {"method": "r²SCAN", "program": "dft", "energy_above_hull_meV_per_atom": 0, "magnetic_order": "none"}, "notes_on_the_results": {"notes": ["By Löwdin's projections, B2's p orbital along the axis of Vzz holds 0.59 electrons, and the two across it 0.74 each on average; B3's p orbital along the axis of Vzz holds 0.62 electrons, and the two across it 0.74 each on average; B4's p orbital along the axis of Vzz holds 0.62 electrons, and the two across it 0.74 each on average. These counts move charge from anions to cations, so they compare only between sites with like neighbours, and to about 0.03 electron. In our tests an imbalance of under 0.2 electron followed the gradient poorly.", "Where the asymmetry is near 1, Vzz's sign and axis say little."]}, "run_times": {"this_property": ["r²SCAN single point with electric field gradients (80 atoms, 36 k-points): 42 s on 16 vCPUs (AMD EPYC).", "r²SCAN single point (80 atoms, 36 k-points): 1.7 min on 16 vCPUs (AMD EPYC).", "Together these used 38 vCPU-minutes."]}}